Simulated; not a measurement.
{"step": "SiH2SiH2* → 2 SiH2*", "face": "NiSi₂(111)", "about": "Part of a network of reactions for the thermal atomic layer deposition of NiSi2 on itself. The slab was cut from the crystal at rev-vdW-DF2's lattice (a = 5.437 Å), and is 10.9 Å thick, with its lowest 50% of atoms held and Si outermost. In rev-vdW-DF2 it had the lowest surface energy of 18 endings of 9 low-index faces that aren't polar, each in its smallest cell, at chemical potentials midway between those of the film's equilibria with its two neighbouring solids. In rev-vdW-DF2's tests of this slab with Cl, CO and an adatom, a finer k-mesh than the energies' moved an energy of adsorption by up to 0.02 eV (2.5%), a wider cell (where the site was the same) by 0.009 eV (1.1%), and more held layers by 0.01 eV (1.2%), where the percentages are of those energies' mean size.", "method": "Plane-wave PAW DFT in our DFT code. rev-vdW-DF2 made the structures and vibrations, from starts that learned potentials proposed, and r²SCAN+rVV10, optB88-vdW and RPBE are single points on those structures. optB88-vdW is close kin to rev-vdW-DF2, so their agreement shows little, and RPBE has no dispersion, so it binds large fragments too weakly. A star marks what is adsorbed. Each fragment is alone in its cell on a clean face, where a film that grows is crowded and rough. Energies are electronic, with no zero-point energy unless they say so. The slab is Ni36Si72, with its lowest 54 atoms held, in a cell of 1.15 nm² by 27.5 Å, with a dipole correction. Its k-mesh is 2×2 shifted for structures and 3×3 shifted for energies, which are extrapolated from a Gaussian smearing of 0.2 eV. Each energy had a search for lower electronic states. rev-vdW-DF2's also tested for a magnet, and the other methods have spin only where it found one. Wavenumbers are with the slab held still, so by the reduced mass the stretch of a bond to one of its atoms is too low, by up to about half where that atom is much the lighter. Reactants and products are each at their lowest found, and apart, from runs that aren't among those timed here. Atoms count as bonded within 1.22 times the sum of their covalent radii plus 0.1 Å, and hollows of different stacking aren't told apart.", "search": "The learned potential PET-MAD began 18 scans and 40 guesses with the bonds half made, and refined the lowest, which it also tried at 24 other places. Another learned potential climbed from 32 copies of the lowest tops. DFT tried 2 of the lowest paths, and a lower one may exist. Moves between sites and conformers are taken to be faster than the step. One calculator jumped between all these structures, which is the likely cause of any warning on its trajectory's energy.", "known_errors": ["Against 15 barriers of small molecules on Ru, Rh, Ir and NiAl, derived from measurements (three are those of functionals that match molecular beams, one of them RPBE), the mean absolute error was 0.41 eV (46% of the mean size) in rev-vdW-DF2, 0.50 (55%) in r²SCAN+rVV10, 0.35 (39%) in optB88-vdW and 0.16 (18%) in RPBE. On average rev-vdW-DF2 put the 7 from the gas 0.56 eV (77%) too low, the 5 splittings on the surface 0.29 eV (31%) too low and the 3 recombinations 0.28 eV (22%) too high. In rev-vdW-DF2, 29 differences between them of over 0.2 eV (0.87 on average) were 58% off, and 86% had the right sign. So rev-vdW-DF2 missed our pass mark (0.2 eV and 25%, with differences under 50% off and 85% right in sign). RPBE met it. Trends between faces are barely tested. No measured case had a halogen, a precursor or a large ligand, or was on Mo or a silicide.", "A random 162 steps were searched again on PET-MAD alone, about three times as hard and from another seed. In rev-vdW-DF2 its top was over 0.1 eV lower (about 14% of a typical barrier) in 24, and that much higher in 11. Only 10 of the lower ones were converged saddles that lead to the products, and those were at most 0.5 eV lower.", "As a test of the program alone, VASP made r²SCAN+rVV10 single points on the same structures for 1099 steps of smaller fragments without spin. Its barriers differed from our DFT code's by a mean 0.004 eV (0.6% of their mean size), and by at most 0.03."], "outcome": "The top is a saddle that was converged on DFT's forces, with a negative curvature along its mode. DFT relaxations from its two sides gave the structures before and after it. Those could stop at 0.05 eV/Å, so either may be a shelf and no true minimum.", "top_above_the_reactants_eV": {"rev-vdW-DF2": 1.05, "r²SCAN+rVV10": 1.25, "optB88-vdW": 1.16, "RPBE": 1.13, "range": "0.20 eV, 17% of their mean size (0.20 eV without RPBE)"}, "reaction_energy_eV": {"rev-vdW-DF2": 0.37, "r²SCAN+rVV10": 0.4, "optB88-vdW": 0.5, "RPBE": 0.48, "range": "0.13 eV, 30% of their mean size (0.13 eV without RPBE)", "signs": "agree"}, "rates": {"about": "By transition-state theory, at kT/h over the highest in free energy of the top and the two sides, with no tunnelling, diffusion or count of equivalent paths. Where two fragments meet, a constant is per site, and is to be multiplied by both coverages. The adsorbate's atoms vibrate harmonically on a rigid slab, with imaginary modes and those under 50 cm⁻¹ raised to that, which understates the entropy of what is loosely bound.", "°C": [200, 300, 400], "forward": {"rev-vdW-DF2_zero_point_change_to_the_top_eV": -0.05, "rev-vdW-DF2_prefactor_over_the_top_at_300_°C_per_s": "2.6e+12", "log10_rate_constant_per_s": {"rev-vdW-DF2": [1.7, 3.6, 4.9], "r²SCAN+rVV10": [-0.5, 1.8, 3.4], "optB88-vdW": [0.5, 2.6, 4.1], "RPBE": [0.8, 2.9, 4.3], "range": [2.2, 1.8, 1.5], "range_without_RPBE": [2.2, 1.8, 1.5]}}, "backward": {"rev-vdW-DF2_zero_point_change_to_the_top_eV": -0.02, "rev-vdW-DF2_prefactor_over_the_top_at_300_°C_per_s": "6.2e+12", "log10_rate_constant_per_s": {"rev-vdW-DF2": [5.8, 7.0, 7.9], "r²SCAN+rVV10": [3.9, 5.5, 6.6], "optB88-vdW": [6.0, 7.2, 8.1], "RPBE": [6.1, 7.3, 8.1], "range": [2.2, 1.8, 1.5], "range_without_RPBE": [2.1, 1.7, 1.5]}}}, "in_rev-vdW-DF2": {"apart": {"SiH2SiH2*": "Si to 1 Si (×2)", "SiH2*": "Si to 1 Ni and 2 Si"}, "along_the_path": {"before": {"eV_against_the_top_on_the_structures_mesh": -0.51, "parting_Si1–Si4_Å": 2.42, "bonded": "Si to 1 Ni and 2 Si; Si to 1 Si"}, "top": {"eV_against_the_top_on_the_structures_mesh": 0.0, "parting_Si1–Si4_Å": 2.88, "bonded": "Si to 1 Ni and 2 Si; Si to 2 Si"}, "after": {"eV_against_the_top_on_the_structures_mesh": -0.71, "parting_Si1–Si4_Å": 3.79, "bonded": "Si to 1 Ni and 2 Si (×2)"}}, "at_the_top": {"bonds_to_the_slab_Å": {"Si1–Ni(s)": [2.29], "Si1–Si(s)": [2.5, 2.71], "Si4–Si(s)": [2.4, 2.83]}, "own_bonds_Å": {"Si1–H2": 1.5, "Si1–H3": 1.5, "Si1–Si4": 2.88, "Si4–H5": 1.5, "Si4–H6": 1.51}, "bader_charge_e": 0.15, "bader_charges_e": {"Si1": 1.37, "H2": -0.61, "H3": -0.61, "Si4": 1.27, "H5": -0.64, "H6": -0.63}, "work_function_eV": {"clean": 4.74, "with_it": 4.75}, "d_band_centre_of_the_bonded_atoms_when_clean_eV": -2.67, "largest_move_of_a_slab_atom_Å": 0.17, "wavenumbers_cm-1": "162i 92 123 166 240 292 388 407 458 491 501 550 874 890 2025 2063 2105 2109", "structure_Å": "Si1 0.00 0.00 1.56; H2 -0.64 -0.93 2.54; H3 1.15 0.68 2.26; Si4 -2.30 1.70 1.95; H5 -2.00 3.02 2.59; H6 -2.75 0.77 3.05; Ni(s) -0.15 -0.28 -0.71; Si(s) -0.23 1.98 0.04; Si(s) 1.79 -1.43 0.10; Si(s) -3.85 1.89 0.12"}}, "run_times": ["a search for a fragment's poses with the learned potential PET-MAD (114 atoms): 284 s on 16 vCPUs (AMD EPYC).", "a search for a step's saddles with the learned potential PET-MAD (114 atoms): 1,819 s on 16 vCPUs (AMD EPYC).", "rev-vdW-DF2 search for a saddle and its ends in our DFT code, with the learned potential PET-MAD choosing the steps (114 atoms): 552 s on 16 vCPUs (AMD EPYC).", "rev-vdW-DF2 relaxation of a slab in our DFT code (108 atoms): 33 s on 16 vCPUs (AMD EPYC).", "rev-vdW-DF2 single point on a slab in our DFT code, with a search for lower electronic states, 3 runs (108 to 114 atoms): 26 to 378 s each on 16 vCPUs (AMD EPYC).", "r²SCAN+rVV10 single point on a slab in our DFT code, with a search for lower electronic states, 2 runs (108 to 114 atoms): 128 to 201 s each on 16 vCPUs (AMD EPYC).", "optB88-vdW single point on a slab in our DFT code, with a search for lower electronic states, 2 runs (108 to 114 atoms): 47 to 54 s each on 16 vCPUs (AMD EPYC).", "RPBE single point on a slab in our DFT code, with a search for lower electronic states, 2 runs (108 to 114 atoms): 40 to 45 s each on 16 vCPUs (AMD EPYC).", "searches for saddles and their ends with a learned potential, and not DFT (114 atoms): 20 s on one shared H100.", "rev-vdW-DF2 force constants of an adsorbate by finite differences in our DFT code (114 atoms): 912 s on 16 vCPUs (Intel Xeon)."]}